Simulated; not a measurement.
{"formula": "KAgZrTeSe2", "space_group": "P2_1/m", "property": "Bader charges", "method": {"name": "r²SCAN+rVV10, with Bader's analysis of the density", "program": "our DFT code", "known_error": "In our tests on over 100 crystals, our DFT code's and VASP's mean charges of an element differed by 0.01 e in the median, and by about 0.3 e at most, in perchlorates, where our DFT code's match a calculation with all the electrons."}, "notes": ["Sites are numbered by element in the order of the structure's list, and are given only where an element's atoms differ by 0.05 e or more.", "A Bader charge is not an oxidation state: in a salt it's usually smaller, and in an alloy it also counts how the atoms share the space.", "Our own script averages the atoms' charges, and gives any maximum of the density on a bond between two like atoms of a non-metal or metalloid to those atoms.", "Electrons between the atoms, as in an electride, count as an atom's unless the density has a maximum there.", "The values leave out spin–orbit coupling.", "The remaining notes are on the crystal's structure and ground state.", "r²SCAN+rVV10 puts Cu's and Ag's filled d levels too high, so such a compound's gap is typically 0.6 to 1.1 eV too narrow, and can close."], "values": {"mean_charges_e": {"K": 0.81, "Ag": 0.06, "Zr": 1.99, "Te": -0.66, "Se": -1.1}, "charges_of_unlike_sites_e": {"Se1": -1.05, "Se2": -1.15}, "mean_basin_volumes_Å3": {"K": 20.8, "Ag": 20.2, "Zr": 13.9, "Te": 39.8, "Se": 33.2}}, "structure": {"cell": {"a": 8.471, "b": 4.028, "c": 9.95, "beta": 108.35}, "sites": [["K", "2e", 0.2164, 0.25, 0.2422], ["Ag", "2e", 0.0762, 0.25, 0.6003], ["Zr", "2e", 0.6818, 0.25, 0.1569], ["Te", "2e", 0.7183, 0.25, 0.4525], ["Se", "2e", 0.114, 0.25, 0.8719], ["Se", "2e", 0.5468, 0.25, 0.8668]], "relaxed_in": "r²SCAN+rVV10", "starting_structure": "a calculated one from the Open Quantum Materials Database"}, "ground_state": {"method": "r²SCAN+rVV10", "program": "our DFT code", "energy_above_hull_meV_per_atom": 0, "magnetic_order": "none"}, "run_times": {"this_property": ["Our DFT code, r²SCAN+rVV10 single point with Bader charges (12 atoms, 270 k-points): 33 s on 16 vCPUs (Intel Xeon)."]}}